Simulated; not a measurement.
{"formula": "AgHgPS4", "space_group": "Pc", "property": "elastic stiffness", "method": {"name": "r²SCAN, from the stresses under strains of about 1% with the atoms relaxed, at 0 K", "program": "dft", "known_error": "In our tests of r²SCAN on semiconductors and insulators without moments, the bulk modulus was typically 6% from the measured one (167 crystals), and the shear modulus 4%, mostly too high (57)."}, "notes": ["The constants are the independent ones, in Voigt's notation, with x along a and y in the plane of a and b.", "The first three moduli are a polycrystal's, as Hill's means of Reuss's and Voigt's bounds, and they give the sound speeds and the Debye temperature. The hydrostatic bulk modulus is a single crystal's, in the limit of zero pressure. The minimum conductivity is Cahill's estimate of what vibrations alone would carry in the same solid fully disordered, at high temperature, and isn't the crystal's.", "An elastically stable crystal can still have unstable vibrations.", "The values leave out spin–orbit coupling.", "The remaining notes are on the crystal's structure and ground state.", "r²SCAN puts Cu's and Ag's filled d levels too high, so such a compound's gap is typically 0.6 to 1.1 eV too narrow, and can close."], "structure": {"cell": {"a": 6.32, "b": 6.486, "c": 9.835, "beta": 129.13}, "sites": [["Ag", "2a", 0, 0.1379, 0], ["Hg", "2a", 0.2457, 0.3156, 0.745], ["P", "2a", 0.49, 0.1839, 0.4963], ["S", "2a", 0.1302, 0.3091, 0.2832], ["S", "2a", 0.4294, 0.1193, 0.0261], ["S", "2a", 0.6225, 0.3478, 0.7172], ["S", "2a", 0.7762, 0.2148, 0.4602]], "relaxed_in": "r²SCAN", "starting_structure": "a calculated one from the Open Quantum Materials Database"}, "values": {"bulk_modulus_GPa": 34.7, "shear_modulus_GPa": 16.3, "young_modulus_GPa": 42.3, "poisson_ratio": 0.3, "elastically_stable": true, "elastic_constants_GPa": {"C11": 68.8, "C12": 16.2, "C13": 23.9, "C22": 46.2, "C23": 28.3, "C33": 68.9, "C44": 16.3, "C55": 16.9, "C66": 12.7, "C15": 3.8, "C25": -2.0, "C35": -2.1, "C46": 0.0}, "density_g_per_cm3": 4.97, "hydrostatic_bulk_modulus_GPa": 33.8, "bulk_modulus_bounds_GPa": [33.8, 35.6], "shear_modulus_bounds_GPa": [15.8, 16.9], "universal_anisotropy_index": 0.4, "bulk_over_shear_modulus": 2.13, "young_moduli_along_x_y_z_GPa": [58.0, 33.7, 48.3], "linear_compressibilities_along_x_y_z_per_TPa": [9.14, 15.4, 5.04], "longitudinal_sound_speed_km_per_s": 3.37, "transverse_sound_speed_km_per_s": 1.81, "mean_sound_speed_km_per_s": 2.02, "debye_temperature_K": 214, "minimum_lattice_thermal_conductivity_W_per_m_K": 0.49}, "ground_state": {"method": "r²SCAN", "program": "dft", "energy_above_hull_meV_per_atom": 0, "magnetic_order": "none"}, "run_times": {"this_property": ["r²SCAN relaxation in a fixed cell for the elastic constants, 9 runs (14 atoms, 72 k-points): from 15 s (4 steps) to 35 s (6 steps) on 16 vCPUs (AMD EPYC), summing to 4.1 min."]}}